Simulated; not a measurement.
{"formula": "VNiAs2", "space_group": "Pnma", "property": "relaxed structure and formation energy", "method": {"name": "r²SCAN", "program": "dft", "known_error": "On compounds other than oxides and halides in our tests, it missed measured formation enthalpies by 0.06 eV per atom and volumes by 1.6% on average. Its competing phases and elements may have used any of our builds. Put on one zero, their energies agreed within 0.13 meV per atom in nine of ten, but about one magnetic run in fifty ended in another state."}, "notes": ["A learned potential took the relaxation's first steps, and DFT finished it. No distortion of lower symmetry was looked for, except any that an order of spins or orbitals brings, so the crystal may be unstable against one.", "The hull is built from a list of measured and predicted phases of these elements, in the same method. Most of those were relaxed by a learned potential and then loosely by DFT, which in a few left the potential's cell as it was.", "In our tests the cohesive energies of 22 transition metals missed by 0.4 eV per atom on average, and a compound carries its elements' errors in proportion.", "The states at the Fermi level are averaged over about 0.1 eV.", "A label such as As1 counts that element's sites, in the structure's order.", "The formation energy is relative to bcc V, ferromagnetic fcc Ni and black As (not its usual form).", "Our list of phases has no other structure of this formula, so none was compared."], "structure": {"cell": {"a": 5.485, "b": 3.377, "c": 12.166}, "sites": [["V", "4c", 0.0043, 0.25, 0.1707], ["Ni", "4c", 0.0103, 0.25, 0.4115], ["As", "4c", 0.1623, 0.25, 0.6974], ["As", "4c", 0.1898, 0.25, 0.9609]], "relaxed_in": "r²SCAN", "before_relaxation": {"source": "a calculated one from the Alexandria database", "space_group": "Pnma", "cell": {"a": 5.517, "b": 3.417, "c": 12.199}, "sites": [["V", "4c", 0.0055, 0.25, 0.1707], ["Ni", "4c", 0.0125, 0.25, 0.411], ["As", "4c", 0.1622, 0.25, 0.6979], ["As", "4c", 0.1877, 0.25, 0.9612]]}}, "values": {"formation_energy_eV_per_atom": -0.411, "energy_above_hull_meV_per_atom": 68, "cohesive_energy_eV_per_atom": 4.18, "band_gap_eV": 0.0, "states_at_fermi_level_per_eV_per_atom": 0.41, "unenhanced_sommerfeld_coefficient_mJ_per_K2_per_mol_of_atoms": 0.97, "density_g_per_cm3": 7.65, "volume_Å3_per_atom": 14.08, "magnetic_order": "none", "dimensions_of_bonding": 3, "is_polar": false, "nearest_neighbours_Å": {"Ni–As": 2.35, "V–As": 2.5}, "neighbours": {"V": "7 As at 2.50 to 2.75 Å, 3 Ni (1 at 2.89, 1 at 2.93 and 1 at 2.95 Å) and 4 V (2 at 3.35 and 2 at 3.38 Å)", "Ni": "5 As (3 at 2.35 and 2 at 2.43 Å), 2 Ni at 2.74 Å and 3 V (1 at 2.89, 1 at 2.93 and 1 at 2.95 Å)", "As1": "2 Ni at 2.35 Å and 4 V (2 at 2.50 and 2 at 2.51 Å)", "As2": "3 Ni (1 at 2.35 and 2 at 2.43 Å) and 3 V (2 at 2.56 and 1 at 2.75 Å)"}, "lowest_mixture_of_other_formulas": [{"formula": "VAs", "space_group": "Cmcm", "share_of_atoms": 0.5, "formation_energy_eV_per_atom": -0.658, "structure_is_from": "the Materials Project"}, {"formula": "Ni11As8", "space_group": "P4_12_12", "share_of_atoms": 0.339, "formation_energy_eV_per_atom": -0.309, "structure_is_from": "the Materials Project"}, {"formula": "NiAs2", "space_group": "Pnnm", "share_of_atoms": 0.161, "formation_energy_eV_per_atom": -0.28, "structure_is_from": "the Materials Project"}], "energy_above_that_mixture_meV_per_atom": 68}, "notes_on_the_results": {"notes": ["Through its 7 As, V shares faces with 2 V and 1 Ni, edges with 4 V and 2 Ni, and corners with 4 V and 10 Ni. Through its 5 As, Ni shares a face with 1 V, edges with 2 V and 4 Ni, and corners with 10 V.", "The relaxed crystal is itself among the listed phases, one built by analogy with a form of NbNiAs₂.", "No lower state came from starting with parallel or opposed spins."]}, "run_times": {"relaxation_and_ground_state": ["The learned potential PET-OMat, first guess at the structure, which DFT may not use (16 atoms): 9 s on 4 vCPUs (AMD EPYC).", "r²SCAN single point, 2 runs (16 atoms): 34 s (160 k-points, light settings) and 41 s (40 k-points, spin-polarised) on 4 vCPUs (Intel Xeon).", "r²SCAN single point, 9 runs: from 13 s (16 atoms, 160 k-points, spin-polarised, light settings) to 54 s (32 atoms, 80 k-points, spin-polarised, light settings) on 16 vCPUs (Intel Xeon), summing to 3.4 min.", "r²SCAN relaxation (16 atoms, 160 k-points, 6 steps): 26 s on 16 vCPUs (Intel Xeon).", "r²SCAN single point with band energies (16 atoms, 216 k-points, bands at 202 k-points): 21 s on 16 vCPUs (Intel Xeon).", "Together these used 73 vCPU-minutes."]}}